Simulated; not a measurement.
{"formula": "KAg2GaF6", "space_group": "P2_1/c", "property": "refractive index and optical absorption", "method": {"name": "r²SCAN by independent particles, moved to HSE06's gap, without excitons, local fields, phonons or spin–orbit coupling", "program": "dft", "known_error": "In our tests on 54 crystals with direct gaps over 1.2 eV, it missed the refractive index measured below the gap by 3% on average, while Abbe numbers were about a quarter too high, and absorption near the edge was often only half the measured."}, "notes": ["The onsets share the error of HSE06's gap. In our tests on 80 compounds of Cu or Ag, HSE06 missed the measured gap by 0.35 eV on average, and was usually too narrow.", "The remaining notes are on the crystal's structure and ground state.", "r²SCAN puts Cu's and Ag's filled d levels too high, so such a compound's gap is typically 1 to 2 eV too narrow, and can close."], "caution": "Some of these results are doubtful; see the notes after them.", "values": {"refractive_index_at_long_wavelengths": 1.54, "electronic_permittivity": 2.39, "refractive_index_at_589_nm": 1.56, "birefringence_at_long_wavelengths": 0.006, "birefringence_at_589_nm": 0.007, "abbe_number": 62, "onset_of_direct_absorption_at_1_per_μm_eV": 4.82, "onset_above_band_gap_eV": 0.82, "onset_of_direct_absorption_at_10_per_μm_eV": 7.17, "direct_absorption_at_589_nm_per_μm": 0, "efficiency_of_an_ideal_solar_cell_0.5_μm_thick_by_direct_absorption_percent": 0.0}, "structure": {"cell": {"a": 5.789, "b": 6.153, "c": 9.985, "beta": 124.43}, "sites": [["K", "2a", 0, 0, 0], ["Ag", "4e", 0.2226, 0.0464, 0.739], ["Ga", "2d", 0.5, 0, 0.5], ["F", "4e", 0.1927, 0.1588, 0.4637], ["F", "4e", 0.2565, 0.745, 0.8995], ["F", "4e", 0.418, 0.0965, 0.2958]], "relaxed_in": "r²SCAN", "starting_structure": "a calculated one from the Alexandria database"}, "ground_state": {"method": "r²SCAN", "program": "dft", "energy_above_hull_meV_per_atom": 17, "magnetic_order": "none"}, "notes_on_the_results": {"notes": ["Every transition is moved up by 1.53 eV, which makes the least direct gap 4.09 eV, as in HSE06. The band gap in HSE06 is 3.99 eV, and without phonons nothing is absorbed between the two.", "The transition across r²SCAN's least direct gap, at Γ, is forbidden or nearly so: its Kane energy 2|p|²/m is under 0.01 eV. The first transition at that point whose mean Kane energy is 1 eV or more lies 2.85 eV higher.", "Direct absorption that is under 1 per μm, but can still matter in a thick piece, begins at the least direct gap of 4.09 eV.", "Some polarisation reaches 1 per μm at 4.73 eV, and at 4.98 eV all of them do, a spread of 0.25 eV. The first polarisation lies along a and the last nearly perpendicular to the ab plane, 86° apart.", "Spin–orbit coupling, which is left out, narrows the band gap by 0.07 eV, and may move the onsets by as much."]}, "run_times": {"this_property": ["HSE06 single point with band energies (20 atoms, 36 k-points, bands at 7 k-points): 74 s on 16 vCPUs (Intel Xeon).", "r²SCAN single point with independent-particle optics (20 atoms, 60 k-points, 164 bands, k·p interpolation between the k-points): 83 s on 4 vCPUs (Intel Xeon).", "r²SCAN single point with independent-particle optics (20 atoms, 60 k-points, 1 k-point for the optics, 33 empty bands): 32 s on 4 vCPUs (Intel Xeon).", "Together these used 27 vCPU-minutes."]}}